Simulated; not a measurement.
{"formula": "TiPd9In2", "space_group": "P4/mmm", "property": "optical response and colour of a metal", "method": {"name": "r²SCAN", "program": "dft", "known_error": "In our tests on 21 metals, its reflectance near 633 nm missed the measured one by 4 percentage points in the median, but by 19 to 28 in copper, TiN and AuAl₂, and in an earlier test by 38 in VN."}, "notes": ["The spectrum is that of independent particles, without local fields or spin–orbit coupling. The free electrons' damping isn't calculated, but taken as 0.1 eV. The transitions between bands are smeared by 0.1 eV, and their lifetimes, which would smooth peaks and dips, are left out.", "A reflectance is a flat surface's at normal incidence, and the colour is that of its mirror reflection in daylight. They and ε are means over polarisations. The film is free-standing and has that mean ε, and the sunlight is AM1.5G. The sphere is far smaller than the wavelength, and a value for a range is a mean over photon energy. The dip is the lowest clear local minimum from 390 to 750 nm, and its place is only rough.", "The lowest plasmon is taken as the first energy at which ε₁ rises through zero with an ε₂ under 2, or under 5 if that zero is sharp."], "structure": {"cell": {"a": 3.96, "c": 11.918}, "sites": [["Ti", "1a", 0, 0, 0], ["Pd", "1c", 0.5, 0.5, 0], ["Pd", "2e", 0, 0.5, 0.5], ["Pd", "2h", 0.5, 0.5, 0.3279], ["Pd", "4i", 0, 0.5, 0.1572], ["In", "2g", 0, 0, 0.3324]], "relaxed_in": "r²SCAN", "starting_structure": "a calculated one from the Alexandria database"}, "values": {"unscreened_plasma_energy_of_free_electrons_eV": 3.55, "least_unscreened_plasma_energy_over_polarisations_eV": 2.65, "polarisation_of_plasmon_and_onset": "across c", "lowest_plasmon_eV": null, "interband_onset_eV": null, "reflectance_percent": {"450 nm": 59, "550 nm": 68, "633 nm": 69, "650 nm": 68}, "permittivity_at_633_nm": {"ε1": -11, "ε2": 41}, "dip_in_reflectance": {"wavelength_nm": 430, "reflectance_percent": 58}, "interband_ε2": {"0.5 eV": 63, "0.75 eV": 52, "1 eV": 30, "1.25 eV": 39, "1.5 eV": 40, "2 eV": 38, "3 eV": 16, "5 eV": 5.4}, "plasmonic_quality_−ε1/ε2_at_633_nm": 0.27, "colour_CIELAB": {"L*": 86, "a*": -1, "b*": 8, "C*": 8}, "sunlight_absorbed_by_an_opaque_piece_percent": 36, "daylight_through_a_10_nm_film_percent": 15, "width_of_hyperbolic_range_eV": 0.0, "absorption_of_a_small_sphere_in_water_um2_per_um3": {"400 to 700 nm": 12, "700 to 1350 nm": 3.2}, "mean_interband_ε2_from_800_to_2500_nm": 43}, "ground_state": {"method": "r²SCAN", "program": "dft", "energy_above_hull_meV_per_atom": 11, "magnetic_order": "none"}, "notes_on_the_results": {"notes": ["The free electrons' plasma energy is 3.55 eV (3.9 across c and 2.6 along c). The plasmon is given for light polarised across c, where the crystal conducts best. That polarisation's ε₁ first rises through zero at 0.85 eV, but with an ε₂ of 33 that is too damped to count as a plasmon. That polarisation has no plasmon up to 24 eV.", "Up to 8 eV, the mean ε₂ of the transitions between bands has local peaks of 62 at 0.6 eV and 44 at 1.8 eV. For light polarised across c, the ε₂ of the transitions between bands is already over 1 at 0.3 eV, the lowest energy that is looked at, so no onset is given.", "The absorption of a small sphere of it in water has no strong, clear peak between 0.5 and 5 eV, but rises to 93 μm² per μm³ by 5 eV. The sphere's plasmon needs ε₁ near −3.5 and a small ε₂.", "From 0.3 eV, the lowest energy that is looked at, to 0.76 eV, ε₁ is negative for one polarisation and positive for another, and that is the widest of several such stretches. But to count as hyperbolic it has to be larger in size than ε₂ in both, and no such range is 0.05 eV wide. Within that stretch it comes nearest at 0.38 eV, where ε is −34 + 75i across c and 27 + 68i along c."]}, "run_times": {"this_property": ["r²SCAN single point with independent-particle optics (12 atoms, 324 k-points, 162-point k-mesh for the optics, 208 bands, k·p interpolation between the k-points): 3.4 min on 4 vCPUs (AMD EPYC)."]}}